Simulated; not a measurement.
{"formula": "Pb2SnAs2S6", "space_group": "P-3", "property": "relaxed structure and formation energy", "method": {"name": "r²SCAN+rVV10", "program": "dft"}, "notes": ["A learned potential took the relaxation's first steps, and DFT finished it. No distortion of lower symmetry was looked for, except any that an order of spins or orbitals brings, so the crystal may be unstable against one.", "The values with spin–orbit coupling rest on a further run, with no atom moved. All the others leave it out. In our tests on four compounds of Pb, formation energies lay 0.12 eV per atom below measured enthalpies on average without the coupling, and 0.03 below with it.", "The hull is built from a list of measured and predicted phases of these elements, in the same method. Most of those were relaxed by a learned potential and then loosely by DFT, which in a few left the potential's cell as it was.", "Without spin–orbit coupling, which lowers free atoms of Tl, Pb, Bi and Po, the cohesive energy is too high.", "Our list of phases has no other structure of this formula, so none was compared.", "Without spin–orbit coupling, the gap in r²SCAN+rVV10 of a compound of Pb, Bi or Po can be far wider than the real one, as it is in PbTe and Bi₂Te₃.", "With spin–orbit coupling a gap in r²SCAN+rVV10 is usually too narrow, so it needn't be nearer the real one than the gap without."], "structure": {"cell": {"a": 6.931, "c": 6.757}, "sites": [["Pb", "2d", "1/3", "2/3", 0.3862], ["Sn", "1a", 0, 0, 0], ["As", "2d", "1/3", "2/3", 0.8959], ["S", "6g", 0.0957, 0.3548, 0.729]], "relaxed_in": "r²SCAN+rVV10", "before_relaxation": {"source": "a calculated one from the Alexandria database", "space_group": "P-3", "cell": {"a": 7.061, "c": 6.837}, "sites": [["Pb", "2d", "1/3", "2/3", 0.3965], ["Sn", "1a", 0, 0, 0], ["As", "2d", "1/3", "2/3", 0.9018], ["S", "6g", 0.0888, 0.3597, 0.7355]]}}, "values": {"formation_energy_eV_per_atom": -0.377, "energy_above_hull_meV_per_atom": 78, "cohesive_energy_eV_per_atom": 3.49, "band_gap_eV": 0.94, "gap_is_direct": false, "least_direct_gap_eV": 1.41, "density_g_per_cm3": 5.17, "volume_Å3_per_atom": 25.55, "magnetic_order": "none", "formation_energy_with_spin_orbit_eV_per_atom": -0.33, "band_gap_with_spin_orbit_eV": 0.64, "least_direct_gap_with_spin_orbit_eV": 1.13, "dimensions_of_bonding": 3, "is_polar": false, "nearest_neighbours_Å": {"As–S": 2.26, "Sn–S": 2.87, "Pb–S": 3.0}, "neighbours": {"Pb": "6 S (3 at 3.00 and 3 at 3.03 Å) and 1 As at 3.31 Å [1 more As at 3.44 Å]", "Sn": "6 S at 2.87 Å [SnS₆ octahedron, angles 84 to 96°]", "As": "3 S at 2.26 Å and 1 Pb at 3.31 Å", "S": "1 As at 2.26 Å, 1 Sn at 2.87 Å and 2 Pb at 3.00 and 3.03 Å"}, "lowest_mixture_of_other_formulas": [{"formula": "PbSnS3", "space_group": "Pnma", "share_of_atoms": 0.455, "formation_energy_eV_per_atom": -0.599, "structure_is_from": "the Materials Project"}, {"formula": "Pb2As2S5", "space_group": "P2_1", "share_of_atoms": 0.409, "formation_energy_eV_per_atom": -0.411, "structure_is_from": "the Materials Project"}, {"formula": "As4S4", "space_group": "P2_1/c", "share_of_atoms": 0.091, "formation_energy_eV_per_atom": -0.163, "structure_is_from": "the Materials Project"}, {"formula": "As", "share_of_atoms": 0.045}], "energy_above_that_mixture_meV_per_atom": 78}, "notes_on_the_results": {"notes": ["Through its 6 S, Pb shares a face with 1 As, edges with 3 Pb, and corners with 6 Sn and 3 As. Through its 6 S, Sn shares corners with 12 Pb and 6 As. Through its 3 S, As shares a face with 1 Pb, and corners with 3 Pb and 3 Sn.", "The formation energy is relative to fcc Pb, grey Sn, grey As and orthorhombic S₈.", "No moments survive from a start with parallel spins.", "The band gap is indirect, from Γ to a point near k = (0.57, −0.21, 0.03). The least direct gap lies at Γ. Here k is in the reciprocal axes of the conventional cell."], "on_the_method": {"known_error": "On compounds with a large volume per atom in our tests, it missed measured formation enthalpies by 0.06 eV per atom and volumes by 1.7% on average. Its competing phases and elements may have used any of our builds. Put on one zero, their energies agreed within 0.13 meV per atom in nine of ten, but about one magnetic run in fifty ended in another state."}}, "run_times": {"relaxation_and_ground_state": ["The learned potential PET-MAD, first guess at the structure, which DFT may not use (11 atoms): 8 s on 4 vCPUs (AMD EPYC).", "r²SCAN+rVV10 single point, 2 runs (11 atoms, 4×4×4 k-mesh): 9 s and 15 s (spin-polarised) on 4 vCPUs (Intel Xeon).", "r²SCAN+rVV10 relaxation, 2 runs (11 atoms): 9 s (150 k-points, 2 steps) and 15 s (80 k-points, 7 steps) on 16 vCPUs (Intel Xeon).", "r²SCAN+rVV10 single point with band energies, 3 runs (11 atoms, 96 k-points): from 7 s (bands at 91 k-points) to 9 s (bands at 89 k-points) on 16 vCPUs, summing to 24 s.", "r²SCAN+rVV10+SOC single point with band energies, 2 runs (11 atoms, 4×4×4 k-mesh): 13 s (bands at 11 k-points) and 17 s (with a search for the band edges over many further k-points) on 16 vCPUs (Intel Xeon).", "Together these used 23 vCPU-minutes."]}}